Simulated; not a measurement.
{"formula": "ThRh2Ga", "space_group": "P6_3/mmc", "property": "electric field gradients and quadrupole couplings", "method": {"name": "r²SCAN", "program": "dft", "known_error": "In our tests on 74 crystals, 83 quadrupole couplings of various elements lay typically 10% from the measured ones, and within 25% four times in five, though small ones can be far off."}, "notes": ["The gradients are for atoms at rest. Vzz is the tensor's principal value of largest size. A coupling is the size of eQVzz/h, for the isotope's tabulated quadrupole moment Q (Stone, IAEA, INDC(NDS)-0833, 2021).", "Spin–orbit coupling is left out, which can move the gradients at and beside Th. In our tests it moved some heavy elements' by next to nothing, and Bi's in Bi₂Se₃ by over half.", "We haven't compared a gradient at Th with measurement, so the known error doesn't cover it."], "caution": "Some of these results are doubtful; see the notes after them.", "structure": {"cell": {"a": 4.333, "c": 9.252}, "sites": [["Th", "2c", "1/3", "2/3", 0.25], ["Rh", "4f", "1/3", "2/3", 0.579], ["Ga", "2a", 0, 0, 0]], "relaxed_in": "r²SCAN", "starting_structure": "a calculated one from the Open Quantum Materials Database"}, "values": {"sites": {"Th": {"Vzz_1e21_V_per_m2": -21.8, "asymmetry": 0.0, "isotope": "229Th", "quadrupole_coupling_size_MHz": 1638, "highest_NQR_line_MHz": 491}, "Rh": {"Vzz_1e21_V_per_m2": 2.39, "asymmetry": 0.0}, "Ga": {"Vzz_1e21_V_per_m2": 8.02, "asymmetry": 0.0, "Vzz_axis": "along c", "isotope": "69Ga", "quadrupole_coupling_size_MHz": 33.2, "highest_NQR_line_MHz": 16.6}}}, "ground_state": {"method": "r²SCAN", "program": "dft", "energy_above_hull_meV_per_atom": 10, "magnetic_order": "none"}, "notes_on_the_results": {"notes": ["By Löwdin's projections, Ga's p orbital along the axis of Vzz holds 0.66 electrons, and the two across it 0.77 each on average. These counts move charge from anions to cations, so they compare only between sites with like neighbours, and to about 0.03 electron. In our tests an imbalance of under 0.2 electron followed the gradient poorly.", "At Th and Rh, a coarser mesh of k-points may change the gradient by up to a quarter, or by 0.04 × 10²¹ V/m² where it is small."]}, "run_times": {"this_property": ["r²SCAN single point with electric field gradients (8 atoms, 3,249 k-points): 19 s on 16 vCPUs (Intel Xeon).", "r²SCAN single point with electric field gradients (8 atoms, 1,575 k-points): 20 s on 4 vCPUs (Intel Xeon).", "r²SCAN single point (8 atoms, 864 k-points): 28 s on 4 vCPUs (Intel Xeon).", "Together these used 8.3 vCPU-minutes."]}}